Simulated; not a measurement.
{"formula": "C", "space_group": "Fd-3m", "property": "a calculation that gave no result", "of": {"calculation": "the study of a defect in HSE06", "settings": {"put": "Er", "on": "C", "light": true}}, "method": {"name": "the study of a defect in HSE06, for the crystal as relaxed in r²SCAN", "program": "VASP 6.6.1"}, "notes": ["The remaining notes are on the crystal's structure and ground state.", "A real form can lie above another if it is made at high pressure or temperature. DFT can also misrank two forms, as r²SCAN puts rutile above anatase, and hcp Co above bcc.", "The gap in r²SCAN is typically 20 to 30% too narrow, by our tests."], "caution": "The crystal's structure or ground state is in some doubt; see the notes after the results.", "structure": {"origin_choice": 2, "cell": {"a": 3.56}, "sites": [["C", "8a", 0.125, 0.125, 0.125]], "relaxed_in": "r²SCAN", "starting_structure": "a measured one from the Crystallography Open Database"}, "ground_state": {"method": "r²SCAN", "program": "our DFT code", "energy_above_hull_meV_per_atom": 113, "magnetic_order": "none"}, "notes_on_the_results": {"notes": ["Not enough of the hybrid's runs finished soundly to give an energy.", "The remaining notes are on the crystal's structure and ground state.", "Another structure of this formula, a measured one (COD 1200018) in space group R-3m, whose strongest bonds, judged by their lengths, form layers, lies 113 meV per atom below the crystal."]}, "run_times": {"this_calculation": ["Our DFT code, r²SCAN single point (2 atoms, 9×9×9 k-mesh): 3 s on 4 vCPUs (AMD EPYC).", "Our DFT code, HSE06 single point with band energies (2 atoms, 432 k-points, bands at 2 k-points): 3 s on 16 vCPUs (Intel Xeon).", "Our DFT code, r²SCAN single point with band energies (2 atoms, 12×12×12 k-mesh, bands at 4 k-points): 2 s on 4 vCPUs (AMD EPYC).", "Our DFT code, r²SCAN DFPT Γ-point phonons, permittivity and Born charges with their ground state (2 atoms, 9×9×9 k-mesh, further k-points of its own for the field's response): 4 s on 4 vCPUs (AMD EPYC).", "pydefect, finite-size charge corrections, 23 runs: 2 to 3 s each on 4 vCPUs, summing to 59 s."]}}